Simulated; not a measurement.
{"formula": "Co6Sn4B", "space_group": "P6_3/mmc", "property": "magnetic ground state among collinear orders", "method": {"name": "r²SCAN", "program": "dft", "known_error": "On metals of V to Ni other than oxides and halides in our tests, it told rightly whether a magnet has a net moment or is an antiferromagnet in 82 of 96, made strong magnets' net moments 14% too large on average, and gave moments to 13 of 22 that have no magnetic order. Its competing phases and elements may have used any of our builds. Put on one zero, their energies agreed within 0.13 meV per atom in nine of ten, but about one magnetic run in fifty ended in another state."}, "notes": ["The moments are spins alone, and a site's is that within a sphere whose radius is about 0.4 of its atom's shortest bond.", "The values with spin–orbit coupling rest on a further run, with no atom moved and the spins started along c. All the others leave it out.", "r²SCAN puts the magnetic metals Cr, Fe and Co too low in energy beside many of their compounds, so one that has been made can seem unstable, most of all where that element is among its competing phases. r²SCAN puts grey tin, the reference for Sn, about 0.1 eV per atom too far below white tin, the metal (against the real difference in Mehl et al., arXiv:2010.07168). So a metal's formation energy can be about 0.1 eV too high for each Sn atom, as our fit to measured intermetallics also finds, with a wide scatter. That changes its energy above the hull only where elemental Sn is a competing phase.", "Plain r²SCAN's moments in the antiferromagnetic metals that we tested were about right where the measured ones are large, but 1 to 2 μB too high where those are about 2 μB or less. Plain r²SCAN also gives moments, small or large, to many metals that have no magnetic order."], "caution": "Some of these results are doubtful; see the notes after them.", "values": {"magnetic_order": "antiferromagnetic", "kind_of_order_is_decided_in_this_method": true, "net_moment_μB_per_formula_unit": 0.0, "site_moments_μB": {"Co": [0.66, -0.66, 0.58, -0.58]}, "with_spin_orbit": {"sizes_of_spin_moments_μB": {"Co": 0.62}}, "without_it_on_the_same_k_points": {"sizes_of_spin_moments_μB": {"Co": 0.62}}, "list_of_orders": [{"order": "spins opposed in 2/3 of the Co–Co pairs at 2.60 Å, none at 2.66 Å and all at 4.19 Å (0.4 μB on Co)", "energy_meV_per_magnetic_atom": -1.9}, {"order": "spins opposed in all of the Co–Co pairs at 2.60 Å, all at 2.66 Å and all at 4.19 Å (0.5 μB on only 2/3 of the Co)", "energy_meV_per_magnetic_atom": -1.4}, {"order": "spins opposed in 2/3 of the Co–Co pairs at 2.60 Å, 2/3 at 2.66 Å and all at 4.19 Å (0.4 μB on Co)", "energy_meV_per_magnetic_atom": -1.4}, {"order": "spins opposed in 2/3 of the Co–Co pairs at 2.60 Å, 2/3 at 2.66 Å and all at 4.19 Å (0.3 to 0.5 μB on Co)", "energy_meV_per_magnetic_atom": -1.3}, {"order": "no moments", "energy_meV_per_magnetic_atom": 0}]}, "structure": {"cell": {"a": 5.27, "c": 13.141}, "sites": [["Co", "12k", 0.1683, 0.3366, 0.0897], ["Sn", "2b", 0, 0, 0.25], ["Sn", "2c", "1/3", "2/3", 0.25], ["Sn", "4f", "1/3", "2/3", 0.579], ["B", "2a", 0, 0, 0]], "relaxed_in": "r²SCAN", "starting_structure": "a guess, made by putting other elements into another crystal's structure, and relaxing or resizing it with learned potentials"}, "ground_state": {"method": "r²SCAN", "program": "dft", "energy_above_hull_meV_per_atom": 71}, "notes_on_the_results": {"notes": ["By their coarse meshes of k-points, the list's energies can be several meV off.", "Spins are parallel out to 2.61 Å, and opposed in 2/3 of the Co–Co pairs at 2.66 Å and in 1/3 at 2.81 Å. DFT often gives a metal weak moments that the real one lacks, so this one's may not be real.", "This is the lowest state found from 32 collinear starts. The list's distances and energies, per Co, are from rougher runs with fewer k-points, on the structure relaxed from parallel spins. The order that ends lowest has none at 2.60 Å, 2/3 at 2.66 Å and all at 4.19 Å opposed. With the two compared states relaxed and with the full k-points, this state lies 5.9 meV per Co below the state without moments. The list leaves out further states, from +5.4 up."]}}